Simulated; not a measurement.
{"formula": "MnNiAs", "space_group": "Pnma", "property": "a calculation that gave no result", "of": {"calculation": "magnetocrystalline anisotropy", "settings": {"functional": "r2SCAN", "self-consistent": false}}, "method": {"name": "magnetocrystalline anisotropy, for the crystal as relaxed in r²SCAN", "program": "dft"}, "notes": ["The remaining notes are on the crystal's structure and ground state.", "A real form can lie above another if it is made at high pressure or temperature. DFT can also misrank two forms, as r²SCAN puts rutile above anatase, and hcp Co above bcc.", "r²SCAN can give a metal moments that are too large, or that the real one lacks, and can choose the wrong order.", "r²SCAN's large moments on Mn made several metals' volumes over 5% too large in our tests."], "structure": {"cell": {"a": 6.268, "b": 3.813, "c": 6.957}, "sites": [["Mn", "4c", 0.0217, 0.25, 0.1817], ["Ni", "4c", 0.1378, 0.25, 0.5563], ["As", "4c", 0.261, 0.25, 0.8763]], "relaxed_in": "r²SCAN", "starting_structure": "a calculated one from the Materials Project"}, "ground_state": {"method": "r²SCAN", "program": "dft", "energy_above_hull_meV_per_atom": 17, "magnetic_order": "ferromagnetic"}, "notes_on_the_results": {"notes": ["The anisotropy is not settled, since spin–orbit coupling cants the spins or mixes the levels too strongly for second variation to hold. Second variation gives K = 0.311 MJ/m³, which isn't given as a value. Spin–orbit coupling is added to the collinear state by second variation. In r²SCAN the spin moments within atomic spheres are Mn 3.92, Ni 0.04, As −0.05 μB. The net spin moment gives μ₀M = 1.12 T. The finest k-mesh has 6,750 points, with 99 empty bands and a smearing of 0.1 eV.", "The remaining notes are on the crystal's structure and ground state.", "The crystal lies 17 meV per atom above another structure of this formula, one built by analogy with a form of MnNiSb, in space group F-43m."]}, "run_times": {"this_calculation": ["r²SCAN single point with force-theorem magnetic anisotropy, 3 runs (12 atoms, 250 k-points, spin-polarised): from 55 s to 6.5 min (6,750-point k-mesh for the non-self-consistent bands) on 16 vCPUs (AMD EPYC), summing to 10 min.", "pymatgen, Ewald sums of magnetic dipoles: 1 s on 4 vCPUs (AMD EPYC).", "Together these used 2.7 vCPU-hours."]}}